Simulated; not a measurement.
{"material": "ZnO with Mg on 75% of the cation sites, stress-free", "series": ["ZnO with n Mg on cation sites, in a cell of 48 formula units, stress-free: the number n changes"], "method": "Plane-wave PAW DFT in our DFT code, with static nuclei, in a neutral periodic cell of 48 formula units, Mg36Zn12O48. Structures were searched with the learned potential PET-MAD, which also proposed the steps, and relaxed on r²SCAN+rVV10's forces at the k-point (¼, ¼, ¼). Values in r²SCAN, PBEsol and LDA are each relaxed again in that functional, on its own lattice, and HSE06's are single points on the r²SCAN+rVV10 structures. Energies, gaps and charges are taken on four k-points that include Γ, after a search for lower electronic states, which also tries spin in the main method, and in the others if the gap is narrow. A gap is between the last filled and the first empty level there, a defect's included. The smooth cutoff is centred at 570 eV, or 510 eV in HSE06. The cell's size and c/a are free, and it keeps its hexagonal or cubic shape. The cations are in one fixed quasi-random arrangement. Coordinations are Hoppe's effective ones, with their weighted bond lengths. The layered structure is the wurtzite's own cell, relaxed with each column's mean buckling held at zero, so it needn't be a minimum. Rock salt and zinc blende have a quasi-random arrangement of their own. Two cells' levels are lined up by the mean electrostatic potential at their O atoms. There is no vibrational, surface or interface energy.", "known_errors": ["The checks against measurements give mean differences, for r²SCAN+rVV10 unless another method is named. Our marks were set beforehand. A value's is in brackets, and changes between compositions or stresses have to be within 50% of their size, with 80% going the right way.", "The lattice constant a, against AlScN and GaScN films: 0.8% off on 13 values (mark 1%); the changes are 31% off; 9 of 9 go the right way. This met our marks.", "The ratio c/a, against AlScN, AlBN, GaScN and ZnMgO films: 0.9% off on 20 values (mark 1.5%); the changes are 33% off; 12 of 12 go the right way. This met our marks.", "The HSE06 gap, against AlScN, AlBN, AlYN and ZnMgO films: 12% off on 13 values (mark 10%); the changes are 39% off; 7 of 8 go the right way. This missed our marks.", "The dopant's share past which rock salt is lower than wurtzite, against where it first appears in films: 33% off on 4 values (mark 25%). This missed our marks. It's 49% against 35 to 40% in AlScN, 37% against 58% in ZnMgO, and 19% against 30% in AlCrN.", "Other dopants weren't checked, nor the effects of vacancies or strain.", "VASP's r²SCAN+rVV10 differs by 1% on 7 energies (of 339 meV per formula unit on average).", "In undoped crystals, on 33 energies (of 350 meV per formula unit on average), the differences from the RPA are 3% for r²SCAN+rVV10, 5% for r²SCAN, 9% for PBEsol, 6% for LDA and 4% for HSE06.", "A doped cell's stress-free phases are searched twice, the second time harder. So a lower form may remain.", "Another quasi-random arrangement of the dopants changed 36 energies between phases by 5% on average, and 27 meV per formula unit at most."], "energy_over_the_wurtzite_phase_meV_per_formula_unit": {"layered hexagonal (held flat)": {"r²SCAN+rVV10": -52.0, "r²SCAN": -41.0, "PBEsol": -39.7, "LDA": -55.8, "HSE06": -27.6, "methods_agree_on_the_sign": "yes"}, "rock salt": {"r²SCAN+rVV10": -159.2, "r²SCAN": -116.1, "PBEsol": -118.0, "LDA": -158.2, "HSE06": -74.5, "methods_agree_on_the_sign": "yes"}, "zinc blende": {"r²SCAN+rVV10": 52.6, "r²SCAN": 52.5, "PBEsol": 48.4, "LDA": 48.8, "HSE06": 55.5, "methods_agree_on_the_sign": "yes"}}, "lowest_of_these": {"r²SCAN+rVV10": "rock salt", "r²SCAN": "rock salt", "PBEsol": "rock salt", "LDA": "rock salt", "HSE06": "rock salt"}, "changes": {"from": "ZnO, stress-free", "the layered hexagonal (held flat) phase's energy over the wurtzite phase's, in meV per formula unit": {"r²SCAN+rVV10": -159.6, "r²SCAN": -159.8, "PBEsol": -161.4, "LDA": -180.2, "HSE06": -158.8, "methods_agree_on_the_sign": "yes"}, "the rock salt phase's energy over the wurtzite phase's, in meV per formula unit": {"r²SCAN+rVV10": -310.9, "r²SCAN": -322.0, "PBEsol": -342.2, "LDA": -374.9, "HSE06": -337.9, "methods_agree_on_the_sign": "yes"}, "the zinc blende phase's energy over the wurtzite phase's, in meV per formula unit": {"r²SCAN+rVV10": 35.2, "r²SCAN": 34.5, "PBEsol": 34.4, "LDA": 35.6, "HSE06": 32.6, "methods_agree_on_the_sign": "yes"}, "the wurtzite phase's gap, in eV": {"r²SCAN+rVV10": 1.96, "r²SCAN": 1.95, "PBEsol": 1.79, "LDA": 1.85, "HSE06": 1.77, "methods_agree_on_the_sign": "yes"}, "the wurtzite phase's last filled and first empty levels, in eV": {"HSE06": [-1.31, 0.47]}}, "phases": {"wurtzite": {"search": "PET-MAD relaxed 51 starts, of which 51 kept this phase, and r²SCAN+rVV10 refined 2.", "r²SCAN+rVV10": {"a_A": 3.263, "c_A": 5.083, "c_over_a": 1.558, "mean_u": 0.3898, "least_and_most_buckling_of_a_column_A": [0.55, 0.57], "volume_per_cation_site_A3": 23.43, "by_element": {"Mg": {"coordination": 4.0, "bond_A": 1.966, "bader_charge_e": 1.73}, "Zn": {"coordination": 4.0, "bond_A": 1.978, "bader_charge_e": 1.26}, "O": {"coordination": 4.0, "bond_A": 1.969, "bader_charge_e": -1.61}}}, "r²SCAN": {"a_A": 3.268, "c_A": 5.105}, "PBEsol": {"a_A": 3.274, "c_A": 5.106}, "LDA": {"a_A": 3.236, "c_A": 5.041}, "gap_eV": {"r²SCAN+rVV10": 3.17, "r²SCAN": 3.21, "PBEsol": 2.51, "LDA": 2.66, "HSE06": 4.34}}, "layered hexagonal (held flat)": {"r²SCAN+rVV10": {"a_A": 3.467, "c_A": 4.225, "c_over_a": 1.219, "mean_u": 0.5, "least_and_most_buckling_of_a_column_A": [0.0, 0.0], "volume_per_cation_site_A3": 21.99, "by_element": {"Mg": {"coordination": 4.9, "bond_A": 2.033, "bader_charge_e": 1.74}, "Zn": {"coordination": 4.8, "bond_A": 2.048, "bader_charge_e": 1.29}, "O": {"coordination": 4.9, "bond_A": 2.037, "bader_charge_e": -1.63}}}, "r²SCAN": {"a_A": 3.475, "c_A": 4.234}, "PBEsol": {"a_A": 3.48, "c_A": 4.244}, "LDA": {"a_A": 3.439, "c_A": 4.187}, "gap_eV": {"r²SCAN+rVV10": 2.83, "r²SCAN": 2.87, "PBEsol": 2.2, "LDA": 2.33, "HSE06": 4.03}, "last_filled_and_first_empty_levels'_shifts_from_the_wurtzite_phase_eV": {"HSE06": [0.57, 0.26]}}, "rock salt": {"search": "PET-MAD relaxed 51 starts, of which 51 kept this phase, and r²SCAN+rVV10 refined 2.", "r²SCAN+rVV10": {"a_A": 4.211, "volume_per_cation_site_A3": 18.66, "by_element": {"Mg": {"coordination": 6.0, "bond_A": 2.1, "bader_charge_e": 1.74}, "Zn": {"coordination": 6.0, "bond_A": 2.122, "bader_charge_e": 1.31}, "O": {"coordination": 6.0, "bond_A": 2.105, "bader_charge_e": -1.64}}}, "r²SCAN": {"a_A": 4.221}, "PBEsol": {"a_A": 4.228}, "LDA": {"a_A": 4.175}, "gap_eV": {"r²SCAN+rVV10": 3.7, "r²SCAN": 3.7, "PBEsol": 2.87, "LDA": 3.14, "HSE06": 4.86}, "last_filled_and_first_empty_levels'_shifts_from_the_wurtzite_phase_eV": {"HSE06": [0.65, 1.17]}}, "zinc blende": {"search": "PET-MAD relaxed 51 starts, of which 51 kept this phase, and r²SCAN+rVV10 refined 2.", "r²SCAN+rVV10": {"a_A": 4.548, "volume_per_cation_site_A3": 23.52, "by_element": {"Mg": {"coordination": 4.0, "bond_A": 1.967, "bader_charge_e": 1.73}, "Zn": {"coordination": 4.0, "bond_A": 1.978, "bader_charge_e": 1.25}, "O": {"coordination": 4.0, "bond_A": 1.969, "bader_charge_e": -1.61}}}, "r²SCAN": {"a_A": 4.558}, "PBEsol": {"a_A": 4.564}, "LDA": {"a_A": 4.51}, "gap_eV": {"r²SCAN+rVV10": 3.08, "r²SCAN": 3.12, "PBEsol": 2.43, "LDA": 2.59, "HSE06": 4.27}, "last_filled_and_first_empty_levels'_shifts_from_the_wurtzite_phase_eV": {"HSE06": [-0.08, -0.15]}}}, "r²SCAN+rVV10_structure_of_the_wurtzite_phase": {"cell_A": [[9.789, 0.0, 0.0], [0.0, 11.304, 0.0], [0.0, 0.0, 10.165]], "fractional_positions": {"Mg": "0.9994 0.9994 0.0001; 0.9993 0.1673 0.2499; 0.1670 0.4168 0.2474; 0.0010 0.0005 0.5002; 0.0003 0.1678 0.7500; 0.9995 0.5019 0.9991; 0.1658 0.7492 0.0003; 0.1660 0.9163 0.2507; 0.9990 0.4974 0.4995; 0.1672 0.7504 0.4997; 0.0003 0.6658 0.7479; 0.1663 0.9166 0.7505; 0.3326 0.9998 0.0009; 0.5000 0.2502 0.9991; 0.3337 0.1671 0.2495; 0.5000 0.4150 0.2501; 0.3333 0.0007 0.5009; 0.3331 0.1668 0.7491; 0.5023 0.4174 0.7502; 0.3346 0.5001 0.0002; 0.4986 0.7498 0.0001; 0.3340 0.6654 0.2513; 0.5008 0.9164 0.2502; 0.3326 0.4982 0.5008; 0.5019 0.7494 0.5009; 0.3325 0.6660 0.7504; 0.4993 0.9171 0.7506; 0.6677 0.9983 0.9981; 0.8333 0.2503 0.9997; 0.6666 0.1660 0.2480; 0.8335 0.4168 0.2483; 0.8318 0.2508 0.5007; 0.8358 0.7505 0.9975; 0.6679 0.6680 0.2479; 0.6691 0.5001 0.4981; 0.8337 0.9179 0.7475", "Zn": "0.1665 0.2489 0.0004; 0.1658 0.2517 0.4989; 0.1675 0.4157 0.7518; 0.9999 0.6671 0.2518; 0.5006 0.2503 0.5012; 0.6642 0.0010 0.5010; 0.6667 0.1674 0.7521; 0.8325 0.4178 0.7520; 0.6656 0.5001 0.0021; 0.8330 0.9169 0.2509; 0.8312 0.7489 0.5005; 0.6664 0.6665 0.7519", "O": "0.0006 0.0007 0.1949; 0.1664 0.2496 0.1961; 0.9980 0.1667 0.4447; 0.1664 0.4179 0.4416; 0.0007 0.0011 0.6946; 0.1669 0.2497 0.6946; 0.9988 0.1661 0.9442; 0.1666 0.4173 0.9479; 0.0000 0.5001 0.1936; 0.1680 0.7498 0.1955; 0.0003 0.6655 0.4482; 0.1670 0.9169 0.4451; 0.0005 0.4992 0.6940; 0.1668 0.7501 0.6945; 0.0008 0.6667 0.9417; 0.1663 0.9161 0.9456; 0.3333 0.9998 0.1958; 0.5000 0.2495 0.1929; 0.3334 0.1667 0.4445; 0.5007 0.4175 0.4451; 0.3328 0.0001 0.6953; 0.4998 0.2508 0.6973; 0.3341 0.1660 0.9438; 0.4998 0.4164 0.9441; 0.3344 0.4994 0.1947; 0.4996 0.7499 0.1949; 0.3341 0.6658 0.4463; 0.4985 0.9159 0.4451; 0.3348 0.4996 0.6953; 0.4990 0.7503 0.6955; 0.3327 0.6663 0.9450; 0.4993 0.9164 0.9451; 0.6662 0.9995 0.1926; 0.8332 0.2502 0.1941; 0.6668 0.1669 0.4424; 0.8335 0.4158 0.4422; 0.6658 0.0003 0.6970; 0.8335 0.2505 0.6950; 0.6669 0.1662 0.9482; 0.8334 0.4171 0.9474; 0.6661 0.5002 0.1982; 0.8343 0.7505 0.1919; 0.6661 0.6662 0.4418; 0.8332 0.9172 0.4475; 0.6670 0.5007 0.6922; 0.8335 0.7503 0.6968; 0.6668 0.6676 0.9481; 0.8341 0.9166 0.9416"}}, "run_times": ["one phase's search with PET-MAD, and its r²SCAN+rVV10 relaxations in our DFT code, 3 runs (96 atoms): 103 to 110 s each on 4 vCPUs (AMD EPYC).", "one phase's search with PET-MAD, and its r²SCAN+rVV10 relaxations in our DFT code, 3 runs (96 atoms): 130 to 144 s each on 8 vCPUs (AMD EPYC).", "one route's r²SCAN+rVV10 relaxations and elastic bands in our DFT code, with starts and steps from PET-MAD (96 atoms): 629 s on 4 vCPUs (AMD EPYC).", "r²SCAN+rVV10 single points in our DFT code, with a search for lower electronic states and Bader charges (96 atoms): 326 s on 8 vCPUs (AMD EPYC).", "the phases, bands and saddle relaxed again in r²SCAN, in our DFT code, with steps from PET-MAD (96 atoms): 745 s on 4 vCPUs (AMD EPYC).", "r²SCAN single points in our DFT code, with a search for lower electronic states (96 atoms): 82 s on 8 vCPUs (AMD EPYC).", "the phases, bands and saddle relaxed again in PBEsol, in our DFT code, with steps from PET-MAD (96 atoms): 318 s on 4 vCPUs (AMD EPYC).", "PBEsol single points in our DFT code, with a search for lower electronic states (96 atoms): 67 s on 8 vCPUs (AMD EPYC).", "the phases, bands and saddle relaxed again in LDA, in our DFT code, with steps from PET-MAD (96 atoms): 303 s on 4 vCPUs (AMD EPYC).", "LDA single points in our DFT code, with a search for lower electronic states (96 atoms): 64 s on 8 vCPUs (AMD EPYC).", "HSE06 single points in our DFT code, with a search for lower electronic states (96 atoms): 41 s on one H200."]}